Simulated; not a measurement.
{"title": "First ligand exchange, on hydroxylated α-Al₂O₃(0001), with 5.1 terminal OH and 5.1 bridging OH per nm²: Si₂Cl₆ binds at O–H and loses Cl as HCl", "sort": "first ligand exchange", "process": "Steps of this sort occur in a precursor's half-cycle of atomic layer deposition. These molecules and this surface are one of many combinations that were calculated for comparison, and need not be a working process.", "equation": "O–H* + Si₂Cl₆ → O–Si(SiCl₃)Cl₂* + HCl", "notation": "A star marks what is bound to the surface. SiCl₃ is trichlorosilyl.", "surface": "hydroxylated α-Al₂O₃(0001), with 5.1 terminal OH and 5.1 bridging OH per nm²", "molecules": ["Si₂Cl₆, hexachlorodisilane (HCDS)", "HCl, hydrogen chloride"], "series": [{"series": "on several surfaces: Si₂Cl₆ binds at X–H and loses Cl as HCl", "what_changes": "the surface", "here": "hydroxylated α-Al₂O₃(0001), with 5.1 terminal OH and 5.1 bridging OH per nm²"}, {"series": "on hydroxylated α-Al₂O₃(0001), with 5.1 terminal OH and 5.1 bridging OH per nm²: a precursor of Si binds at O–H and loses Cl as HCl", "what_changes": "the rest of the precursor", "here": "Si₂Cl₆"}], "method": {"slab": "The slab was cut from the bulk crystal, with 4 Al–O₃–Al layers, of which the lowest is held. Water was split on it, at places that were sought with the learned potential PET-MAD and ranked in r²SCAN+rVV10. Its back has the same ending, which is held too. The cell has r²SCAN+rVV10's own lattice constants. For this record DFT relaxed all but the 56 held atoms of the slab's 182 (Al₅₆H₂₈O₉₈), in a periodic cell of 12.58 by 12.58 Å at 120° (1.37 nm²) that is 30 Å high. Any DFT that went into making the slab beforehand, as for its lattice constants, was done in our DFT code, another plane-wave PAW code.", "dft": "Plane-wave PAW DFT in VASP 6.6.1, with a cutoff of 500 eV, the Γ point alone, Gaussian smearing of 0.01 eV and a dipole correction. Each gas is one molecule in a box, at the same cutoff. The PAW datasets are VASP's Al, Cl_h, H_GW, O_GW_new and Si, whose projectors are applied in real space on slabs. Structures were converged on r²SCAN+rVV10's own forces, to 0.03 eV/Å unless a doubt says otherwise, by our optimiser, in which a learned potential only chooses the next point. Each energy is then a single point from a fresh start, with its total moment held at a whole number. Where a closed shell on a slab had orbitals that polarise easily, or a narrow gap, a start with opposed moments was tried too, and a triplet if that won, if the gap was narrow or, in r²SCAN+rVV10, if one atom had filled and empty levels close together. A molecule with a small gap was tried at other total moments. Other methods began from r²SCAN+rVV10's moments, and on a slab kept an open shell's total. The lowest state is given, and that search can miss a lower one. The values in HSE06-D3(BJ), rev-vdW-DF2 and RPBE are such single points on r²SCAN+rVV10's structures, and not those methods' own minima or saddles. RPBE has no dispersion term, so can put a state that dispersion binds, as it does a large adsorbed molecule, far too high. Short launches in RPBE start each run, seed its spins, and print the charges of r²SCAN+rVV10's orbitals, which they then hold still. Their energies and forces, of which VASP can warn, aren't used.", "search": "Paths were searched with the potential PET-MAD (PET-MAD-S 1.6, learned from r²SCAN without spin), with D3(BJ) added. From 16 choices of reacting atoms it relaxed 285 poses with the bonds half made, tried to climb from 51 of them to saddles, and drove the bonds from 20 other starts, and found 9 paths, repeats included. The choices were of these sorts: at an OH bonded to one Al, with that group's own hydrogen; at an OH bonded to three Al, with that group's own hydrogen; at an OH bonded to three Al, with the proton of a neighbour, an OH bonded to one Al; at an OH bonded to one Al, with the proton of a neighbour, an OH bonded to three Al; at an O atom bonded to three Al, with the proton of a neighbour, an OH bonded to three Al. A second learned potential made 177 further searches for saddles and relaxed 200 poses of the adsorbed gas. The path that is given began as the second potential's proposal. 6 of the lowest paths were then tried in DFT. The record gives one that runs downhill from the gas if there is one, and otherwise the lowest, preferring those without side reactions. Each saddle has a negative curvature in DFT, and was followed down on both sides. A lower path, or another reaction altogether, may exist. Any barrier between the gas and the path's start wasn't searched for in DFT.", "zero_point_terms": "They are harmonic, from the vibrations of 11 atoms at and around the reacting bonds, with all the others held. Each is for r²SCAN+rVV10's own states, and needn't suit a method whose value is between others. DFT's are from central differences of 0.03 Å, which soften the turning of an X–H, so that a free H₂'s or HF's reads up to about 200i cm⁻¹. "}, "known_errors": ["This sort of step missed our check against measurements. Against 4 measured apparent activation energies, of silanes with silica's OH and of water with Al–CH₃, with zero-point terms added, r²SCAN+rVV10 was off by 0.27 eV on average (31% of their mean size), and too low in 2. On the same structures the error was 0.26 eV (30%) in HSE06-D3(BJ), 0.28 eV (33%) in rev-vdW-DF2, 0.48 eV (56%) in RPBE. Of 5 differences over 0.3 eV between those cases, r²SCAN+rVV10 had the right sign in 3, and was off by 0.45 eV (55%) on average. One reference was measured in supercritical CO₂, and one is our slope through two measured rates. No barrier of a metal precursor, or on a nitride, was checked. As a rough test of energies, one molecule's ligand exchanges in r²SCAN+rVV10 released this share of a whole cycle's measured heat, which includes the film's condensation: 72% for Al₂O₃. These checks, and any counts of repeated searches, are from calculations in our DFT code, another code. On our DFT code's structures for 81 cases, VASP's barriers and energies differed from that code's by a mean 0.016 eV in r²SCAN+rVV10 (1.4% of their mean size), by 0.009 eV or less in HSE06-D3(BJ) and RPBE (under 1%), and by 0.031 eV in rev-vdW-DF2 (3%). In the 38 quickest of 64 cases that were repeated whole, r²SCAN+rVV10's values differed by a median 0.013 eV (1%). But three of those searches ended with another path or site, and had values up to fourfold, or 1.5 eV, apart.", "In 97 random steps of this kind, searched with one potential, a second search with twice the tries found a path more than 0.1 eV lower, or one with no barrier, in 16, where barriers averaged 0.9 eV. Three slower ones hadn't ended, and neither search can find a mechanism that wasn't among its routes.", "In our DFT code, a finer k-mesh moved barriers and reaction energies by under 0.01 eV on average (under 1%), and by 0.17 eV at most.", "Energies are electronic ones, extrapolated to no smearing, with no zero-point, thermal or entropy terms and no spin–orbit coupling. They hold for this slab and coverage, and the slab's size wasn't varied for this case."], "reacting_bonds": {"site_and_mechanism": "at an OH bonded to one Al, with that group's own hydrogen", "bonds_to_form": ["H177–Cl189", "Si183–O170"], "bonds_to_break": ["O170–H177", "Si183–Cl189"]}, "outcome": "One saddle was found on the path. The path's largest rise is from the path's end to the products apart.", "values": [{"quantity": "barrier", "definition": "The energy of the saddle less that of the adsorbed complex. The path itself starts 0.15 eV above the latter, and no barrier between those two was calculated.", "eV": {"r²SCAN+rVV10": 0.18, "HSE06-D3(BJ)": 0.16, "rev-vdW-DF2": 0.15, "RPBE": 0.28}, "agreement": "The slab's 3 methods with dispersion span 0.03 eV, or 17% of r²SCAN+rVV10's value.", "zero_point_term_to_add_eV": {"r²SCAN+rVV10": 0.0}}, {"quantity": "saddle's energy from the gas", "definition": "The energy of the saddle less that of the reactants apart. It's negative where the saddle lies below the gas's level.", "eV": {"r²SCAN+rVV10": -0.41, "HSE06-D3(BJ)": -0.52, "rev-vdW-DF2": -0.31, "RPBE": 1.1}, "agreement": "The slab's 3 methods with dispersion agree on the sign, and span 0.21 eV, or 51% of r²SCAN+rVV10's value. RPBE, without dispersion, has the opposite sign to r²SCAN+rVV10.", "zero_point_term_to_add_eV": {"r²SCAN+rVV10": 0.02}}, {"quantity": "reverse barrier", "definition": "The energy of the saddle less that of the path's end.", "eV": {"r²SCAN+rVV10": 0.7, "HSE06-D3(BJ)": 0.7, "rev-vdW-DF2": 0.63, "RPBE": 0.63}, "agreement": "The slab's 3 methods with dispersion span 0.07 eV, or 10% of r²SCAN+rVV10's value.", "zero_point_term_to_add_eV": {"r²SCAN+rVV10": 0.05}}, {"quantity": "largest rise", "definition": "Each method's own largest rise from one state to a later one, between the reactants and the products, among the states that it calculated. In r²SCAN+rVV10 it's from the path's end to the products apart.", "eV": {"r²SCAN+rVV10": 0.3, "HSE06-D3(BJ)": 0.26, "rev-vdW-DF2": 0.23, "RPBE": 1.1}, "agreement": "The slab's 3 methods with dispersion span 0.07 eV, or 23% of r²SCAN+rVV10's value.", "zero_point_term_to_add_eV": {"r²SCAN+rVV10": -0.06}}, {"quantity": "adsorption energy", "definition": "The energy of the adsorbed complex less that of the reactants apart. It's negative where the gas binds, before it reacts. Only places near the reacting sites were searched.", "eV": {"r²SCAN+rVV10": -0.59, "HSE06-D3(BJ)": -0.68, "rev-vdW-DF2": -0.46, "RPBE": 0.82}, "agreement": "The slab's 3 methods with dispersion agree on the sign, and span 0.22 eV, or 37% of r²SCAN+rVV10's value. RPBE, without dispersion, has the opposite sign to r²SCAN+rVV10.", "zero_point_term_to_add_eV": {"r²SCAN+rVV10": 0.02}}, {"quantity": "reaction energy", "definition": "The energy of the products apart less that of the reactants apart. It's negative where the step releases energy. The surface after was relaxed from this path's end, and may not be in its lowest form.", "eV": {"r²SCAN+rVV10": -0.81, "HSE06-D3(BJ)": -0.96, "rev-vdW-DF2": -0.7, "RPBE": -0.07}, "agreement": "The slab's 3 methods with dispersion agree on the sign, and span 0.26 eV, or 32% of r²SCAN+rVV10's value. RPBE, without dispersion, has the same sign as r²SCAN+rVV10.", "zero_point_term_to_add_eV": {"r²SCAN+rVV10": -0.09}}, {"quantity": "reaction energy to the lowest product found", "definition": "The same equation's energy, to the lowest product of a separate search over sites and conformers, which a learned potential proposed and DFT relaxed. No path to that product was calculated. This case's series take this value. Its route or site, before it relaxed: at an OH bonded to one Al, with the proton of a neighbour, an OH bonded to three Al. In it O151 is bonded to H177, Al155, Al130 and Al124; O170 is bonded to Si183 and Al155; H177 is bonded to O151; Si183 is bonded to O170, Cl188, Cl190 and Si185. It's the lower of the two in r²SCAN+rVV10, but in RPBE the product of the plain reaction energy lies lower.", "eV": {"r²SCAN+rVV10": -0.9, "HSE06-D3(BJ)": -1.04, "rev-vdW-DF2": -0.78, "RPBE": -0.03}, "agreement": "The slab's 3 methods with dispersion agree on the sign, and span 0.26 eV, or 29% of r²SCAN+rVV10's value."}, {"quantity": "reaction energy before anything leaves", "definition": "The energy of the path's end less that of the reactants apart.", "eV": {"r²SCAN+rVV10": -1.11, "HSE06-D3(BJ)": -1.22, "rev-vdW-DF2": -0.94, "RPBE": 0.47}, "agreement": "The slab's 3 methods with dispersion agree on the sign, and span 0.28 eV, or 25% of r²SCAN+rVV10's value. RPBE, without dispersion, has the opposite sign to r²SCAN+rVV10.", "zero_point_term_to_add_eV": {"r²SCAN+rVV10": -0.03}}, {"quantity": "desorption energy of what leaves", "definition": "The energy of the products apart less that of the path's end. It includes the surface's relaxation afterwards, and no barrier to it was searched for.", "eV": {"r²SCAN+rVV10": 0.3, "HSE06-D3(BJ)": 0.26, "rev-vdW-DF2": 0.23, "RPBE": -0.54}, "agreement": "The slab's 3 methods with dispersion agree on the sign, and span 0.07 eV, or 23% of r²SCAN+rVV10's value. RPBE, without dispersion, has the opposite sign to r²SCAN+rVV10.", "zero_point_term_to_add_eV": {"r²SCAN+rVV10": -0.06}}], "rate_constants": {"about": "log₁₀ of rates in s⁻¹ over one saddle at one site, by harmonic transition-state theory. Each takes its method's energies, and r²SCAN+rVV10's quantum vibrations of the atoms that the zero-point terms cover, with those under 50 cm⁻¹ raised to that. The spread is that of the methods with dispersion. It isn't the whole error, since tunnelling, other paths, anharmonic motion and the other atoms' entropy are left out. None is given where a barrier is too low for the theory, or from a molecule that the method binds by under 3kT. They haven't been checked against measurements, and aren't rates of growth or etching.", "tables": [{"of": "From the gas over the saddle. It's for a free site and an ideal gas at 1 Torr, and holds while adsorbed molecules mostly desorb again. None is given where they would mostly fill the site.", "rates": [{"celsius": 100, "log10_per_second": {"r²SCAN+rVV10": 3.9, "HSE06-D3(BJ)": null, "rev-vdW-DF2": 2.5, "RPBE": -16.5}}, {"celsius": 200, "log10_per_second": {"r²SCAN+rVV10": 2.9, "HSE06-D3(BJ)": 4.0, "rev-vdW-DF2": 1.8, "RPBE": -13.2}, "spread_in_decades": 2.2}, {"celsius": 300, "log10_per_second": {"r²SCAN+rVV10": 2.2, "HSE06-D3(BJ)": 3.2, "rev-vdW-DF2": 1.3, "RPBE": -11.1}, "spread_in_decades": 1.9}, {"celsius": 400, "log10_per_second": {"r²SCAN+rVV10": 1.8, "HSE06-D3(BJ)": 2.6, "rev-vdW-DF2": 1.0, "RPBE": -9.5}, "spread_in_decades": 1.6}]}, {"of": "From the adsorbed complex over the saddle. The molecule can desorb instead, so this doesn't rank gases by how readily they react. Another stretch of the step rises by more than this barrier, so the whole step can be slower.", "rates": [{"celsius": 100, "log10_per_second": {"r²SCAN+rVV10": 9.6, "HSE06-D3(BJ)": 9.8, "rev-vdW-DF2": 9.9, "RPBE": null}, "spread_in_decades": 0.3}, {"celsius": 200, "log10_per_second": {"r²SCAN+rVV10": 10.0, "HSE06-D3(BJ)": 10.1, "rev-vdW-DF2": 10.3, "RPBE": null}, "spread_in_decades": 0.3}, {"celsius": 300, "log10_per_second": {"r²SCAN+rVV10": 10.3, "HSE06-D3(BJ)": 10.4, "rev-vdW-DF2": 10.5, "RPBE": null}, "spread_in_decades": 0.2}, {"celsius": 400, "log10_per_second": {"r²SCAN+rVV10": 10.5, "HSE06-D3(BJ)": 10.6, "rev-vdW-DF2": 10.7, "RPBE": null}, "spread_in_decades": 0.2}]}, {"of": "Backwards from the path's end over the saddle. The molecule can desorb instead, so this doesn't rank gases by how readily they react.", "rates": [{"celsius": 100, "log10_per_second": {"r²SCAN+rVV10": 1.9, "HSE06-D3(BJ)": 1.9, "rev-vdW-DF2": 2.8, "RPBE": null}, "spread_in_decades": 0.9}, {"celsius": 200, "log10_per_second": {"r²SCAN+rVV10": 4.0, "HSE06-D3(BJ)": 4.0, "rev-vdW-DF2": 4.7, "RPBE": null}, "spread_in_decades": 0.7}, {"celsius": 300, "log10_per_second": {"r²SCAN+rVV10": 5.4, "HSE06-D3(BJ)": 5.4, "rev-vdW-DF2": 5.9, "RPBE": null}, "spread_in_decades": 0.5}, {"celsius": 400, "log10_per_second": {"r²SCAN+rVV10": 6.3, "HSE06-D3(BJ)": 6.3, "rev-vdW-DF2": 6.8, "RPBE": null}, "spread_in_decades": 0.5}]}]}, "notes": ["HSE06-D3(BJ)'s exact exchange is on VASP's coarser grid (PRECFOCK = Fast). "], "states": {"about": "All of these are r²SCAN+rVV10's, unless a key names another method. An atom's number is its place in the cell, and a bonded neighbour is any atom within about 1.3 times the sum of the covalent radii, which at a saddle can be a mere contact. Energies count from the surface before the step, with any arriving gas far away. An imaginary wavenumber is from DFT's curvature along a direction that the optimiser's model gave, so its size is roughly a lower limit. Stiff vibrations are the harmonic ones above 1300 cm⁻¹, of the atoms around the reacting bonds alone. A slab's gap and edges are those of the whole thin slab at its k-points, surface states and underside included, so they aren't the material's own. Where a molecule has no bound empty level, its LUMO is a state of its box. The dipole is the whole cell's, and is positive where its positive end is on top. Bader's charges are from VASP's smooth valence density, in basins that critic2 found, and in tests lay up to 0.23 e from those of our DFT code (about 6% of Si's, and 10% of H's). Bader's charges are left out where their basins were doubtful, and on a slab with covalent bonds between like atoms, where their signs can mislead. Hirshfeld's are on another scale, and are usually several times smaller. ", "in_order": [{"state": "the surface before the step", "is": "a minimum", "lengths_Å": {"O170–H177": 0.96}, "stiff_vibrations_per_cm": [3880], "bonded_neighbours_Å": {"O170": "H177 0.96, Al155 1.70", "H177": "O170 0.96"}, "bader_charges_e": {"O170": -1.45, "H177": 0.63}, "hirshfeld_charges_e": {"O170": -0.38, "H177": 0.15}, "gap_eV": {"r²SCAN+rVV10": 5.72, "HSE06-D3(BJ)": 6.73}, "band_edges_from_the_vacuum_eV": {"r²SCAN+rVV10": {"highest_filled": -7.48, "lowest_empty": -1.76}, "HSE06-D3(BJ)": {"highest_filled": -8.36, "lowest_empty": -1.63}}, "dipole_e_Å": -0.02}, {"state": "the arriving gas", "is": "a molecule of Si₂Cl₆", "lengths_Å": {"Si183–Cl189": 2.03}, "bonded_neighbours_Å": {"Si183": "Cl190 2.03, Cl188 2.03, Cl189 2.03, Si185 2.33", "Cl189": "Si183 2.03"}, "hirshfeld_charges_e": {"Si183": 0.26, "Cl189": -0.09}, "homo_lumo_gap_eV": {"r²SCAN+rVV10": 6.09, "HSE06-D3(BJ)": 6.83}}, {"state": "the adsorbed complex", "is": "a minimum off the path, the lowest that was found with the gas whole, which may lie at another site", "energy_eV": -0.59, "lengths_Å": {"Si183–Cl189": 2.05, "Si183–O173": 2.72, "Cl184–H182": 2.37}, "stiff_vibrations_per_cm": [3869], "bonded_neighbours_Å": {"O173": "H182 0.97, Al161 1.73", "H182": "O173 0.97", "Si183": "Cl189 2.05, Cl190 2.05, Cl188 2.06, Si185 2.35", "Cl184": "Si185 2.04", "Cl189": "Si183 2.05"}, "bader_charges_e": {"O173": -1.46, "H182": 0.65, "Si183": 2.1, "Cl184": -0.72, "Cl189": -0.74, "sum over the atoms from the gas": -0.02}, "hirshfeld_charges_e": {"O173": -0.35, "H182": 0.11, "Si183": 0.28, "Cl184": -0.04, "Cl189": -0.03}, "gap_eV": {"r²SCAN+rVV10": 5.55, "HSE06-D3(BJ)": 6.55}, "dipole_e_Å": -0.17}, {"state": "the path's start", "is": "a minimum", "energy_eV": -0.44, "lengths_Å": {"H177–Cl189": 2.16, "Si183–O170": 1.76, "O170–H177": 0.98, "Si183–Cl189": 2.28}}, {"state": "the saddle", "is": "a saddle", "energy_eV": -0.41, "lengths_Å": {"H177–Cl189": 1.88, "Si183–O170": 1.73, "O170–H177": 1.03, "Si183–Cl189": 2.54}, "angles_deg": {"O170–H177–Cl189": 132, "Si183–Cl189–H177": 55, "H177–O170–Si183": 98, "Cl189–Si183–O170": 75}, "stiff_vibrations_per_cm": [2723], "bonded_neighbours_Å": {"O170": "H177 1.03, Si183 1.73, Al155 1.80", "H177": "O170 1.03", "Si183": "O170 1.73, Cl190 2.04, Cl188 2.13, Cl189 2.54, Si185 2.34", "Cl189": "Si183 2.54"}, "hirshfeld_charges_e": {"O170": -0.22, "H177": 0.12, "Si183": 0.31, "Cl189": -0.21}, "gap_eV": {"r²SCAN+rVV10": 5.35, "HSE06-D3(BJ)": 6.04}, "dipole_e_Å": -0.49}, {"state": "the path's end", "is": "a minimum", "energy_eV": -1.11, "lengths_Å": {"H177–Cl189": 1.32, "Si183–O170": 1.61, "O170–H177": 1.79, "Si183–Cl189": 3.85}, "stiff_vibrations_per_cm": [2451], "bonded_neighbours_Å": {"O170": "Si183 1.61, Al155 1.75", "H177": "Cl189 1.32", "Si183": "O170 1.61, Cl190 2.04, Cl188 2.05, Si185 2.35", "Cl189": "H177 1.32"}, "bader_charges_e": {"O170": -1.6, "H177": 0.39, "Si183": 2.33, "Cl189": -0.4}, "hirshfeld_charges_e": {"O170": -0.33, "H177": 0.08, "Si183": 0.32, "Cl189": 0.01}, "gap_eV": {"r²SCAN+rVV10": 5.46, "HSE06-D3(BJ)": 6.55}, "dipole_e_Å": -0.07}, {"state": "the surface after the step", "is": "a minimum", "lengths_Å": {"Si183–O170": 1.58}, "bonded_neighbours_Å": {"O170": "Si183 1.58, Al155 1.72", "Si183": "O170 1.58, Cl188 2.05, Cl190 2.06, Si185 2.33"}, "hirshfeld_charges_e": {"O170": -0.36, "Si183": 0.33}, "gap_eV": {"r²SCAN+rVV10": 5.69, "HSE06-D3(BJ)": 6.44}, "band_edges_from_the_vacuum_eV": {"r²SCAN+rVV10": {"highest_filled": -7.77, "lowest_empty": -2.08}, "HSE06-D3(BJ)": {"highest_filled": -8.36, "lowest_empty": -1.92}}, "dipole_e_Å": -0.27}, {"state": "the leaving gas", "is": "a molecule of HCl", "lengths_Å": {"H177–Cl189": 1.28}, "stiff_vibrations_per_cm": [2973], "bonded_neighbours_Å": {"H177": "Cl189 1.28", "Cl189": "H177 1.28"}, "bader_charges_e": {"H177": 0.29, "Cl189": -0.29}, "hirshfeld_charges_e": {"H177": 0.11, "Cl189": -0.11}, "homo_lumo_gap_eV": {"r²SCAN+rVV10": 7.8, "HSE06-D3(BJ)": 8.31}}]}, "structures": {"about": "Positions in Å of the reacting groups and the atoms that hold them, with the vacuum along +z. The slab is periodic in its plane, so two bonded atoms may be printed a cell apart. The minima and saddles are r²SCAN+rVV10's.", "the path's start": "Al155 9.10 4.15 16.01; O170 9.20 3.78 17.79; H177 9.69 2.95 17.97; Si183 8.59 4.28 19.36; Cl184 11.97 4.81 19.91; Si185 10.17 5.28 20.77; Cl186 10.04 7.31 20.90; Cl187 10.08 4.54 22.66; Cl188 7.97 6.15 18.38; Cl189 9.41 2.24 19.99; Cl190 6.67 3.77 19.87", "the saddle": "Al155 9.09 4.14 16.00; O170 9.10 3.93 17.79; H177 9.48 3.04 18.13; Si183 8.54 4.54 19.32; Cl184 11.99 4.69 19.85; Si185 10.25 5.20 20.77; Cl186 10.25 7.22 21.05; Cl187 10.10 4.32 22.59; Cl188 7.99 6.42 18.49; Cl189 9.42 2.20 19.81; Cl190 6.70 3.94 19.95", "the path's end": "Al155 9.13 4.17 16.06; O170 9.27 4.15 17.80; H177 10.36 2.79 18.17; Si183 8.69 4.69 19.21; Cl184 12.17 4.86 20.15; Si185 10.33 5.61 20.61; Cl186 10.35 7.64 20.39; Cl187 9.89 5.18 22.55; Cl188 7.31 6.16 18.88; Cl189 11.15 1.80 18.56; Cl190 7.76 3.14 20.15"}, "run_times": ["search for the step's paths with the learned potential PET-MAD and D3(BJ) (190 atoms): 9,705 s on 16 vCPUs (Intel Xeon).", "first guesses at the step's saddles with the learned potential PET-MAD and D3(BJ) (190 atoms): 515 s on 16 vCPUs (Intel Xeon).", "searches for saddles and their ends with a learned potential, and not DFT, 3 runs (190 atoms): 57 to 944 s each on one shared H100.", "turning groups about their bonds, with no energies: 4 s on 4 vCPUs (AMD EPYC).", "relaxations with a learned potential, and not DFT, 2 runs (188 to 190 atoms): 29 to 36 s each on one shared H100.", "checks of the proposed structures with the learned potential PET-MAD and D3(BJ), 2 runs (190 atoms): 73 to 482 s each on 8 vCPUs (AMD EPYC, Intel Xeon).", "r²SCAN+rVV10 relaxation in VASP, with the learned potential PET-MAD choosing the steps, 11 runs (182 to 190 atoms): 556 to 2,054 s each on 32 vCPUs (AMD EPYC, Intel Xeon).", "r²SCAN+rVV10 single point in VASP, after a rough start in RPBE, 14 runs (182 to 190 atoms): 384 to 1,071 s each on 32 vCPUs (AMD EPYC, Intel Xeon).", "r²SCAN+rVV10 relaxation of a molecule in VASP, with the learned potential PET-MAD choosing the steps, 2 runs (2 to 8 atoms): 93 to 668 s each on 8 vCPUs (AMD EPYC).", "r²SCAN+rVV10 single point of a molecule in VASP, after a rough start in RPBE, 2 runs (2 to 8 atoms): 128 to 175 s each on 8 vCPUs (AMD EPYC).", "r²SCAN+rVV10 search for saddles and their ends in VASP, with the learned potential PET-MAD choosing the steps, 2 runs (190 atoms): 11,981 to 38,591 s each on 32 vCPUs (AMD EPYC, Intel Xeon).", "search for the lowest product with the learned potential PET-MAD and D3(BJ) (190 atoms): 787 s on 16 vCPUs (AMD EPYC).", "rev-vdW-DF2 single point in VASP, after a rough start in RPBE, 6 runs (182 to 190 atoms): 443 to 588 s each on 16 vCPUs (AMD EPYC, Intel Xeon).", "RPBE single point in VASP, after a rough start in RPBE, 6 runs (182 to 190 atoms): 299 to 534 s each on 16 vCPUs (AMD EPYC, Intel Xeon).", "HSE06-D3(BJ) single point in VASP, after a rough start in RPBE, 6 runs (182 to 190 atoms): 885 to 1,423 s each on 32 vCPUs (AMD EPYC, Intel Xeon).", "rev-vdW-DF2 single point of a molecule in VASP, after a rough start in RPBE, 2 runs (2 to 8 atoms): 22 to 82 s each on 8 vCPUs (AMD EPYC, Intel Xeon).", "RPBE single point of a molecule in VASP, after a rough start in RPBE, 2 runs (2 to 8 atoms): 20 to 45 s each on 8 vCPUs (AMD EPYC).", "HSE06-D3(BJ) single point of a molecule in VASP, after a rough start in RPBE, 2 runs (2 to 8 atoms): 27 to 70 s each on 8 vCPUs (AMD EPYC).", "r²SCAN+rVV10 force constants by finite differences in VASP, 5 runs (182 to 190 atoms): 2,528 to 8,891 s each on 32 vCPUs (AMD EPYC, Intel Xeon).", "r²SCAN+rVV10 force constants by finite differences in VASP, 2 runs (2 to 8 atoms): 291 to 2,089 s each on 8 vCPUs (AMD EPYC)."]}